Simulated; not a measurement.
{"formula": "LiI", "space_group": "Fm-3m", "property": "the elastic constants, and the bulk, shear and Young's moduli", "method": {"name": "small strains, starting from the crystal as relaxed in optB88-vdW", "program": "VASP 6.6.1", "run_in": "optB88-vdW", "as_run": ["VASP strained the relaxed crystal, in optB88-vdW."], "in_general": "The cell is strained slightly along each independent direction, its atoms are relaxed, and the elastic constants are read from the stresses, in the ground state's own method and magnetic order. The moduli are Hill's means for a dense polycrystal at 0 K. They say how a perfect crystal gives at first, and nothing of when it yields or breaks. Our DFT code, VASP or ABINIT gives the forces and stresses, and our own scripts fit the constants to them. Outside our DFT code they also relax the atoms, and they correct VASP's stress for its cutoff."}, "notes": ["VASP strained the relaxed crystal, in optB88-vdW."], "structure": {"cell": {"a": 5.985}, "sites": [["Li", "4a", 0, 0, 0], ["I", "4b", 0.5, 0.5, 0.5]], "relaxed_in": "optB88-vdW", "starting_structure": "a measured one from the Crystallography Open Database"}, "values": {"bulk_modulus_in_GPa": 22, "shear_modulus_in_GPa": 14, "Young's_modulus_in_GPa": 35}, "notes_on_the_results": {"notes": ["Elastic constants in GPa (atoms relaxed under strains of about 1%): C₁₁ = 38.4, C₁₂ = 13.6, C₄₄ = 15.5.", "A polycrystal, by Hill's mean: bulk modulus 21.9 GPa, shear modulus 14.2 GPa, Young's modulus 35.0 GPa, Poisson's ratio 0.23."]}, "run_times": {"this_calculation": ["The learned potential PET-OMat, finite-difference Hessian to precondition DFT's relaxation, 2 runs (2 atoms): 1 s each on 4 vCPUs (AMD EPYC).", "VASP, optB88-vdW relaxation in a fixed cell for the elastic constants, 2 runs (2 atoms, 7×7×7 k-mesh, 1 step): 14 to 16 s each on 16 vCPUs.", "Together these used 8.1 vCPU-minutes."]}}